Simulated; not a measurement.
{"formula": "Ba2Au6GaBi", "space_group": "C2/m", "property": "relaxed structure and formation energy", "method": {"name": "r²SCAN", "program": "our DFT code", "known_error": "On alloys and other crystals with few anions or none in our tests, it missed measured formation enthalpies by 0.05 eV per atom and volumes by 1.5% on average. Its competing phases and elements may have used any of our builds. Put on one zero, their energies agreed within 0.13 meV per atom in nine of ten, but about one magnetic run in fifty ended in another state."}, "notes": ["A learned potential took the relaxation's first steps, and DFT finished it. No distortion of lower symmetry was looked for, except any that an order of spins or orbitals brings, so the crystal may be unstable against one.", "The values with spin–orbit coupling rest on a further run, with no atom moved. All the others leave it out. In our tests on six compounds, our DFT code and VASP differed by 0.01 eV per atom on average in the coupling's effect on the formation energy.", "The hull is built from a list of measured and predicted phases of these elements, in the same method. Most of those were relaxed by a learned potential and then loosely by DFT, which in a few left the potential's cell as it was.", "In our tests the cohesive energies of 22 transition metals missed by 0.4 eV per atom on average, and a compound carries its elements' errors in proportion.", "Without spin–orbit coupling, which lowers free atoms of Tl, Pb, Bi and Po, the cohesive energy is too high.", "The states at the Fermi level are averaged over about 0.1 eV.", "A label such as Au1 counts that element's sites, in the structure's order.", "Our list of phases has no other structure of this formula, so none was compared."], "structure": {"cell": {"a": 13.164, "b": 5.758, "c": 9.323, "beta": 131.52}, "sites": [["Ba", "4i", 0.2415, 0, 0.7025], ["Au", "4i", 0.2451, 0, 0.0955], ["Au", "8j", 0.0112, 0.2535, 0.7868], ["Ga", "2a", 0, 0, 0], ["Bi", "2d", 0, 0.5, 0.5]], "relaxed_in": "r²SCAN", "before_relaxation": {"source": "a calculated one from the Alexandria database", "space_group": "C2/m", "cell": {"a": 13.2, "b": 5.891, "c": 9.367, "beta": 131.2}, "sites": [["Ba", "4i", 0.2417, 0, 0.7048], ["Au", "4i", 0.2451, 0, 0.0965], ["Au", "8j", 0.0114, 0.2529, 0.7854], ["Ga", "2a", 0, 0, 0], ["Bi", "2d", 0, 0.5, 0.5]]}}, "values": {"formation_energy_eV_per_atom": -0.509, "energy_above_hull_meV_per_atom": 121, "cohesive_energy_eV_per_atom": 3.48, "band_gap_eV": 0.0, "states_at_fermi_level_per_eV_per_atom": 0.42, "unenhanced_sommerfeld_coefficient_mJ_per_K2_per_mol_of_atoms": 1.0, "density_g_per_cm3": 10.89, "volume_Å3_per_atom": 26.46, "magnetic_order": "none", "formation_energy_with_spin_orbit_eV_per_atom": -0.492, "band_gap_with_spin_orbit_eV": 0.0, "states_at_fermi_level_with_spin_orbit_per_eV_per_atom": 0.46, "dimensions_of_bonding": 3, "is_polar": false, "nearest_neighbours_Å": {"Au–Ga": 2.55, "Au–Bi": 2.94, "Ba–Au": 3.38}, "neighbours": {"Ba": "11 Au at 3.38 to 3.89 Å, 2 Bi at 3.74 Å and 2 Ga at 3.88 Å", "Au1": "1 Ga at 2.72 Å, 6 Au (2 at 2.85, 2 at 2.97 and 2 at 3.43 Å), 1 Bi at 2.95 Å and 3 Ba (2 at 3.38 and 1 at 3.63 Å)", "Au2": "1 Ga at 2.55 Å, 4 Au at 2.84 to 2.97 Å, 1 Bi at 2.94 Å and 4 Ba at 3.40 to 3.89 Å", "Ga": "6 Au (4 at 2.55 and 2 at 2.72 Å)", "Bi": "6 Au (4 at 2.94 and 2 at 2.95 Å) and 4 Ba at 3.74 Å"}, "lowest_mixture_of_other_formulas": [{"formula": "BaAu5Ga2", "space_group": "Pnma", "share_of_atoms": 0.4, "formation_energy_eV_per_atom": -0.511, "structure_is_by_analogy": true}, {"formula": "BaAu5", "space_group": "P6/mmm", "share_of_atoms": 0.3, "formation_energy_eV_per_atom": -0.486, "structure_is_from": "the Materials Project"}, {"formula": "BaAuBi", "space_group": "P6_3/mmc", "share_of_atoms": 0.3, "formation_energy_eV_per_atom": -0.934}], "energy_above_that_mixture_meV_per_atom": 121}, "notes_on_the_results": {"notes": ["The formation energy is relative to bcc Ba, fcc Au, α-Ga and rhombohedral Bi.", "No lower state came from starting with parallel spins."]}, "run_times": {"relaxation_and_ground_state": ["The learned potential PET-MAD, first guess at the structure, which DFT may not use (10 atoms): 12 s on 4 vCPUs (AMD EPYC).", "Our DFT code, r²SCAN single point, 2 runs (10 atoms): 25 s (45 k-points, spin-polarised) and 28 s (144 k-points, light settings) on 4 vCPUs (Intel Xeon).", "Our DFT code, r²SCAN single point, 3 runs (10 atoms): from 12 s (144 k-points, spin-polarised, light settings) to 20 s (360 k-points) on 16 vCPUs (Intel Xeon), summing to 46 s.", "Our DFT code, r²SCAN relaxation, 2 runs (10 atoms, 8 steps): 34 s (160 k-points) and 58 s (360 k-points) on 16 vCPUs (Intel Xeon).", "Our DFT code, r²SCAN single point with band energies (10 atoms, 180 k-points, bands at 258 k-points): 53 s on 16 vCPUs (Intel Xeon).", "Our DFT code, r²SCAN single point with density of states (10 atoms, 75 k-points, 600-point k-mesh for the density of states): 13 s on 16 vCPUs (Intel Xeon).", "Our DFT code, r²SCAN+SOC single point with density of states (10 atoms, 75 k-points, 600-point k-mesh for the density of states): 75 s on 16 vCPUs (Intel Xeon).", "Together these used 79 vCPU-minutes."]}}